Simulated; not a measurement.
{"formula": "LaCo2Cu", "space_group": "R3m", "property": "altermagnetism and spin splitting", "method": {"name": "r²SCAN", "program": "dft", "known_error": "Its classing of a given order agreed with a second analysis for all 137 antiferromagnets in our tests, so it is as sure as the calculated order and structure."}, "notes": ["The remaining notes are on the crystal's structure and ground state.", "r²SCAN puts the magnetic metals Cr, Fe and Co too low in energy beside many of their compounds, so one that has been made can seem unstable, most of all where that element is among its competing phases.", "r²SCAN can give a metal moments that are too large, or that the real one lacks, and can choose the wrong order."], "structure": {"cell": {"a": 4.072, "c": 15.093}, "sites": [["La", "3a", 0, 0, 0], ["Co", "3a", 0, 0, 0.193], ["Co", "3a", 0, 0, 0.5116], ["Cu", "3a", 0, 0, 0.8035]], "relaxed_in": "r²SCAN", "starting_structure": "a calculated one from the Alexandria database"}, "values": {"is_altermagnet": false, "largest_spin_moment_within_a_sphere_μB": 1.85}, "ground_state": {"method": "r²SCAN", "program": "dft", "energy_above_hull_meV_per_atom": 70, "magnetic_order": "antiferromagnetic"}, "notes_on_the_results": {"notes": ["In the calculated order, spins are parallel out to 4.71 Å, and opposed in all of the Co1–Co2 pairs at 4.81 Å and in all of the Co1–Co1 pairs at 5.55 Å. An element's sites are numbered as they come in the structure. The real crystal's pattern can be another.", "It isn't an altermagnet, since a translation takes one spin's atoms to the other's, which makes the two spins' bands the same at every k-point. None of the orders that were searched is one."]}}